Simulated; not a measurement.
{"formula": "Cs7TaAs4", "space_group": "Pmn2_1", "property": "Bader charges", "method": {"name": "r²SCAN+rVV10, with Bader's analysis of the density", "program": "our DFT code", "known_error": "In our tests on over 100 crystals, our DFT code's and VASP's mean charges of an element differed by 0.01 e in the median, and by about 0.3 e at most, in perchlorates, where our DFT code's match a calculation with all the electrons."}, "notes": ["Sites are numbered by element in the order of the structure's list, and are given only where an element's atoms differ by 0.05 e or more.", "A Bader charge is not an oxidation state: in a salt it's usually smaller, and in an alloy it also counts how the atoms share the space.", "Our own script averages the atoms' charges, and gives any maximum of the density on a bond between two like atoms of a non-metal or metalloid to those atoms.", "The values leave out spin–orbit coupling.", "The remaining notes are on the crystal's structure and ground state.", "The gap in r²SCAN+rVV10 is typically 20 to 30% too narrow, by our tests."], "values": {"mean_charges_e": {"Cs": 0.68, "Ta": 1.41, "As": -1.54}, "charges_of_unlike_sites_e": {"As1": -1.53, "As2": -1.5, "As3": -1.57}, "mean_basin_volumes_Å3": {"Cs": 39.5, "Ta": 18.5, "As": 45.3}}, "structure": {"cell": {"a": 10.895, "b": 9.943, "c": 8.795}, "sites": [["Cs", "2a", 0, 0.0334, 0], ["Cs", "2a", 0, 0.3471, 0.2064], ["Cs", "2a", 0, 0.9114, 0.4662], ["Cs", "4b", 0.204, 0.5368, 0.4841], ["Cs", "4b", 0.2098, 0.1717, 0.6683], ["Ta", "2a", 0, 0.6783, 0.8675], ["As", "2a", 0, 0.4354, 0.7958], ["As", "2a", 0, 0.6869, 0.1495], ["As", "4b", 0.19, 0.8007, 0.778]], "relaxed_in": "r²SCAN+rVV10", "starting_structure": "a calculated one from the Open Quantum Materials Database"}, "ground_state": {"method": "r²SCAN+rVV10", "program": "our DFT code", "energy_above_hull_meV_per_atom": 0, "magnetic_order": "none"}, "run_times": {"this_property": ["Our DFT code, r²SCAN+rVV10 single point with Bader charges (24 atoms, 54 k-points): 59 s on 16 vCPUs (Intel Xeon)."]}}